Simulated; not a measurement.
{"pair": "He–Cl", "atomic_numbers": [2, 17], "series": ["Short-range repulsion between He and another atom", "Short-range repulsion between Cl and another atom"], "about": "The energy of two neutral atoms as they're pushed together, over that of the separate atoms in the same method. It sets how an ion scatters and slows in plasma etching, sputtering and implantation. Each value is that of the lowest electronic state found with the nuclei at rest. A real collision can be too fast to stay in that state, and can eject electrons, and in a solid the neighbours change the last few eV.", "method": "All-electron calculations in PySCF, spin-unrestricted, with scalar relativity (spin-free X2C), Gaussian nuclei, density fitting and no spin–orbit coupling. The basis is Dyall's uncontracted all-electron triple-zeta one, to which we added even-tempered diffuse functions, and d and f functions in its gaps. It has no counterpoise correction. Of the functionals, r²SCAN is the main one, and only ωB97M-V has a term for dispersion.", "search": "At each distance r²SCAN searched the spins and the numbers of filled σ, π, δ and φ orbitals, in the like double-zeta basis, with real orbitals and the symmetry C2v. It moved one electron at a time, tried the neighbouring distances' configurations and orbitals, and tried opposite spins on the two atoms. The other methods ranked up to twelve of its configurations within 2 eV of its lowest, in that basis. Its own lowest few and each of theirs were then run in the triple-zeta basis, where each method gives its lowest. They all start from r²SCAN's orbitals, so they can miss a state that it puts higher or lacks, as where Hartree–Fock would part the two spins further, or slide into another of the same symmetry. No solution's stability was tested, so one may be a saddle point, and too high. For each free atom, up to eight within 2 eV were run in every method. A d-block atom was also run from every high-spin filling of its s and d orbitals, and of their hybrids. Under about 100 eV, Hartree–Fock then made a like search of its own for the pair, and gives the lower of its two results. MP2 and CCSD(T) weren't run on that search's states.", "correlated_methods": "CCSD(T) is unrestricted MP2 in the triple-zeta basis, plus the difference between CCSD(T) and MP2 in the double-zeta one, without its highest empty orbitals. For the pair it's the lowest over the configurations that are lowest in r²SCAN, ωB97M-V or MP2. A run with an amplitude over 0.6 has broken down, and isn't counted, for the pair or for an atom. CCSD(T) also needs the same Hartree–Fock determinant in both bases. So under 100 eV it isn't given where a jump in the difference between their MP2 correlation energies suggests otherwise, as at about 0.2% of points. MP2 and CCSD(T) correlate all 19 electrons.", "formulas": "ZBL, Kr–C and Molière aren't calculations of this pair. They're the general screened Coulomb formulas that simulators of sputtering and implantation use, with the last two on Firsov's screening length, as in SDTrimSP's manual (Mutzke et al., report IPP 2019-02).", "numerical_checks": "A sample of 89 pairs was searched again, about twice as widely. Atoms with open d shells are the hardest to search, and there is one such atom in 39 of those pairs, and two in 14. Of the sample's 1845 distances, the second search was over 0.05 eV lower at 5 (at worst by 0.08 eV, for Mg–La at 2.2 Å, or 4% of its energy of 2.11 eV), and the first at 4 (at worst by 0.12 eV, for Br–Zr at 2 Å, or 7.1% of its energy of -1.67 eV). At 24 test geometries of 12 pairs, a much finer grid, exact integrals on the same density, and dropping fewer nearly dependent functions each moved r²SCAN's repulsion by at most 0.004 eV, and at most 0.7%.", "lab_check": "This sort of pair hasn't been checked against measurements, which we have only for pairs of noble gases. Pairs of noble gases missed our check against 26 curves of 14 pairs, which were fitted to the scattering of fast beams between 1954 and 1974, and mostly come from one review (Leonas, Sov. Phys. Usp. 15, 266 (1973)). At the middles of those curves, from 0.4 to 78 eV, r²SCAN's closest approach is off by a mean 5.4% (the mark was 5%, the signed mean is +3.7% and the worst 13%), CCSD(T)'s by 5.4% and the ZBL formula's by 9.7%. In its changes between pairs, of a mean 0.61 Å, r²SCAN is off by 21% (the mark was a third), with the right sign in 219 of the 222 over 0.1 Å.", "free_atoms_in_r²SCAN": {"He": {"spin": 0, "highest_filled_level_eV": -16.54}, "Cl": {"spin": 1, "highest_filled_level_eV": -8.44}}, "energies_eV": [{"distance_Å": 0.05, "r²SCAN": 7008.6, "LDA": 7008.5, "PBE0": 7008.6, "ωB97M-V": 7009.2, "Hartree–Fock": 7010.0, "MP2": 7008.4, "CCSD(T)": 7008.8, "ZBL": 6938.0, "Kr–C": 7184.0, "Molière": 6839.2}, {"distance_Å": 0.07, "r²SCAN": 4487.8, "LDA": 4487.1, "PBE0": 4487.8, "ωB97M-V": 4488.5, "Hartree–Fock": 4489.2, "MP2": 4487.6, "CCSD(T)": 4488.0, "ZBL": 4404.1, "Kr–C": 4589.2, "Molière": 4364.5}, {"distance_Å": 0.1, "r²SCAN": 2682.8, "LDA": 2681.9, "PBE0": 2682.6, "ωB97M-V": 2683.2, "Hartree–Fock": 2683.8, "MP2": 2682.2, "CCSD(T)": 2682.5, "ZBL": 2620.5, "Kr–C": 2748.0, "Molière": 2619.1}, {"distance_Å": 0.125, "r²SCAN": 1892.9, "LDA": 1891.9, "PBE0": 1892.6, "ωB97M-V": 1893.0, "Hartree–Fock": 1893.7, "MP2": 1892.1, "CCSD(T)": 1892.4, "ZBL": 1849.4, "Kr–C": 1948.0, "Molière": 1860.5}, {"distance_Å": 0.15, "r²SCAN": 1403.0, "LDA": 1401.9, "PBE0": 1402.7, "ωB97M-V": 1403.0, "Hartree–Fock": 1403.7, "MP2": 1402.1, "CCSD(T)": 1402.4, "ZBL": 1369.0, "Kr–C": 1448.8, "Molière": 1385.9}, {"distance_Å": 0.2, "r²SCAN": 858.5, "LDA": 856.9, "PBE0": 858.1, "ωB97M-V": 858.4, "Hartree–Fock": 859.4, "MP2": 857.7, "CCSD(T)": 857.9, "ZBL": 822.3, "Kr–C": 881.0, "Molière": 844.8}, {"distance_Å": 0.25, "r²SCAN": 579.2, "LDA": 577.2, "PBE0": 579.0, "ωB97M-V": 579.3, "Hartree–Fock": 581.4, "MP2": 579.4, "CCSD(T)": 579.5, "ZBL": 534.7, "Kr–C": 582.1, "Molière": 560.5}, {"distance_Å": 0.3, "r²SCAN": 411.5, "LDA": 409.4, "PBE0": 411.3, "ωB97M-V": 411.7, "Hartree–Fock": 414.0, "MP2": 411.8, "CCSD(T)": 412.0, "ZBL": 366.2, "Kr–C": 406.0, "Molière": 394.1}, {"distance_Å": 0.35, "r²SCAN": 298.7, "LDA": 296.8, "PBE0": 298.6, "ωB97M-V": 298.8, "Hartree–Fock": 301.0, "MP2": 299.0, "CCSD(T)": 299.1, "ZBL": 260.4, "Kr–C": 294.3, "Molière": 289.3}, {"distance_Å": 0.4, "r²SCAN": 218.8, "LDA": 217.2, "PBE0": 218.7, "ωB97M-V": 218.9, "Hartree–Fock": 220.7, "MP2": 219.0, "CCSD(T)": 219.1, "ZBL": 190.6, "Kr–C": 219.4, "Molière": 219.4}, {"distance_Å": 0.45, "r²SCAN": 161.3, "LDA": 159.9, "PBE0": 161.2, "ωB97M-V": 161.3, "Hartree–Fock": 162.8, "MP2": 161.4, "CCSD(T)": 161.5, "ZBL": 142.8, "Kr–C": 167.2, "Molière": 170.8}, {"distance_Å": 0.5, "r²SCAN": 119.8, "LDA": 118.5, "PBE0": 119.7, "ωB97M-V": 119.7, "Hartree–Fock": 121.0, "MP2": 119.7, "CCSD(T)": 119.8, "ZBL": 109.1, "Kr–C": 129.7, "Molière": 135.6}, {"distance_Å": 0.6, "r²SCAN": 67.7, "LDA": 66.59, "PBE0": 67.62, "ωB97M-V": 67.65, "Hartree–Fock": 68.65, "MP2": 67.55, "CCSD(T)": 67.68, "ZBL": 66.71, "Kr–C": 81.36, "Molière": 89.46}, {"distance_Å": 0.7, "r²SCAN": 40.03, "LDA": 38.96, "PBE0": 39.94, "ωB97M-V": 39.97, "Hartree–Fock": 40.83, "MP2": 39.89, "CCSD(T)": 40.01, "ZBL": 42.83, "Kr–C": 53.29, "Molière": 61.59}, {"distance_Å": 0.8, "r²SCAN": 25.21, "LDA": 24.16, "PBE0": 25.1, "ωB97M-V": 25.16, "Hartree–Fock": 25.98, "MP2": 25.14, "CCSD(T)": 25.24, "ZBL": 28.55, "Kr–C": 36.1, "Molière": 43.65}, {"distance_Å": 0.9, "r²SCAN": 17.09, "LDA": 16.09, "PBE0": 16.96, "ωB97M-V": 17.06, "Hartree–Fock": 17.88, "MP2": 17.15, "CCSD(T)": 17.22, "ZBL": 19.59, "Kr–C": 25.13, "Molière": 31.57}, {"distance_Å": 1.0, "r²SCAN": 11.96, "LDA": 11.03, "PBE0": 11.84, "ωB97M-V": 12.0, "Hartree–Fock": 12.79, "MP2": 12.11, "CCSD(T)": 12.17, "ZBL": 13.75, "Kr–C": 17.89, "Molière": 23.18}, {"distance_Å": 1.1, "r²SCAN": 8.457, "LDA": 7.569, "PBE0": 8.346, "ωB97M-V": 8.519, "Hartree–Fock": 9.303, "MP2": 8.632, "CCSD(T)": 8.677, "ZBL": 9.841, "Kr–C": 12.98, "Molière": 17.22}, {"distance_Å": 1.2, "r²SCAN": 6.014, "LDA": 5.198, "PBE0": 5.911, "ωB97M-V": 6.071, "Hartree–Fock": 6.803, "MP2": 6.185, "CCSD(T)": 6.223, "ZBL": 7.153, "Kr–C": 9.562, "Molière": 12.9}, {"distance_Å": 1.3, "r²SCAN": 4.27, "LDA": 3.537, "PBE0": 4.181, "ωB97M-V": 4.318, "Hartree–Fock": 4.972, "MP2": 4.432, "CCSD(T)": 4.461, "ZBL": 5.27, "Kr–C": 7.139, "Molière": 9.743}, {"distance_Å": 1.4, "r²SCAN": 3.02, "LDA": 2.372, "PBE0": 2.946, "ωB97M-V": 3.058, "Hartree–Fock": 3.622, "MP2": 3.169, "CCSD(T)": 3.189, "ZBL": 3.929, "Kr–C": 5.389, "Molière": 7.402}, {"distance_Å": 1.5, "r²SCAN": 2.127, "LDA": 1.561, "PBE0": 2.067, "ωB97M-V": 2.155, "Hartree–Fock": 2.627, "MP2": 2.257, "CCSD(T)": 2.269, "ZBL": 2.96, "Kr–C": 4.106, "Molière": 5.653}, {"distance_Å": 1.6, "r²SCAN": 1.492, "LDA": 1.005, "PBE0": 1.443, "ωB97M-V": 1.511, "Hartree–Fock": 1.895, "MP2": 1.598, "CCSD(T)": 1.604, "ZBL": 2.252, "Kr–C": 3.154, "Molière": 4.337}, {"distance_Å": 1.8, "r²SCAN": 0.723, "LDA": 0.376, "PBE0": 0.693, "ωB97M-V": 0.726, "Hartree–Fock": 0.968, "MP2": 0.782, "CCSD(T)": 0.783, "ZBL": 1.337, "Kr–C": 1.896, "Molière": 2.582}, {"distance_Å": 2.0, "r²SCAN": 0.34, "LDA": 0.106, "PBE0": 0.323, "ωB97M-V": 0.334, "Hartree–Fock": 0.482, "MP2": 0.367, "CCSD(T)": 0.366, "ZBL": 0.819, "Kr–C": 1.163, "Molière": 1.556}, {"distance_Å": 2.2, "r²SCAN": 0.154, "LDA": 0.0, "PBE0": 0.144, "ωB97M-V": 0.144, "Hartree–Fock": 0.234, "MP2": 0.163, "CCSD(T)": 0.161, "ZBL": 0.516, "Kr–C": 0.723, "Molière": 0.947}, {"distance_Å": 2.4, "r²SCAN": 0.067, "LDA": -0.033, "PBE0": 0.06, "ωB97M-V": 0.057, "Hartree–Fock": 0.111, "MP2": 0.065, "CCSD(T)": 0.064, "ZBL": 0.333, "Kr–C": 0.455, "Molière": 0.582}, {"distance_Å": 2.6, "r²SCAN": 0.028, "LDA": -0.037, "PBE0": 0.021, "ωB97M-V": 0.019, "Hartree–Fock": 0.052, "MP2": 0.022, "CCSD(T)": 0.021, "ZBL": 0.219, "Kr–C": 0.289, "Molière": 0.36}], "closest_approach": {"about": "The turning point of a head-on collision with that energy in the centre-of-mass frame, by interpolating each method's energies.", "values": [{"energy_eV": 1, "distance_Å": {"r²SCAN": 1.711, "LDA": 1.601, "PBE0": 1.7, "ωB97M-V": 1.713, "Hartree–Fock": 1.79, "MP2": 1.732, "CCSD(T)": 1.732, "ZBL": 1.917, "Kr–C": 2.063, "Molière": 2.178}, "formulas'_errors_in_%_of_r²SCAN's_distance": {"ZBL": 12.1, "Kr–C": 20.6, "Molière": 27.3}, "of_the_methods_but_Hartree–Fock": {"spread_in_%_of_r²SCAN's_distance": 7.7, "against_ZBL": "all stop the atoms closer together"}}, {"energy_eV": 3, "distance_Å": {"r²SCAN": 1.402, "LDA": 1.342, "PBE0": 1.395, "ωB97M-V": 1.405, "Hartree–Fock": 1.459, "MP2": 1.416, "CCSD(T)": 1.418, "ZBL": 1.495, "Kr–C": 1.619, "Molière": 1.742}, "formulas'_errors_in_%_of_r²SCAN's_distance": {"ZBL": 6.7, "Kr–C": 15.5, "Molière": 24.2}, "of_the_methods_but_Hartree–Fock": {"spread_in_%_of_r²SCAN's_distance": 5.4, "against_ZBL": "all stop the atoms closer together"}}, {"energy_eV": 10, "distance_Å": {"r²SCAN": 1.051, "LDA": 1.026, "PBE0": 1.048, "ωB97M-V": 1.053, "Hartree–Fock": 1.077, "MP2": 1.056, "CCSD(T)": 1.058, "ZBL": 1.095, "Kr–C": 1.185, "Molière": 1.291}, "formulas'_errors_in_%_of_r²SCAN's_distance": {"ZBL": 4.2, "Kr–C": 12.7, "Molière": 22.8}, "of_the_methods_but_Hartree–Fock": {"spread_in_%_of_r²SCAN's_distance": 3.0, "against_ZBL": "all stop the atoms closer together"}}, {"energy_eV": 30, "distance_Å": {"r²SCAN": 0.761, "LDA": 0.753, "PBE0": 0.76, "ωB97M-V": 0.76, "Hartree–Fock": 0.766, "MP2": 0.76, "CCSD(T)": 0.761, "ZBL": 0.787, "Kr–C": 0.85, "Molière": 0.916}, "formulas'_errors_in_%_of_r²SCAN's_distance": {"ZBL": 3.5, "Kr–C": 11.8, "Molière": 20.5}, "of_the_methods_but_Hartree–Fock": {"spread_in_%_of_r²SCAN's_distance": 1.0, "against_ZBL": "all stop the atoms closer together"}}, {"energy_eV": 100, "distance_Å": {"r²SCAN": 0.531, "LDA": 0.529, "PBE0": 0.531, "ωB97M-V": 0.531, "Hartree–Fock": 0.533, "MP2": 0.531, "CCSD(T)": 0.531, "ZBL": 0.517, "Kr–C": 0.554, "Molière": 0.572}, "formulas'_errors_in_%_of_r²SCAN's_distance": {"ZBL": -2.6, "Kr–C": 4.5, "Molière": 7.8}, "of_the_methods_but_Hartree–Fock": {"spread_in_%_of_r²SCAN's_distance": 0.4, "against_ZBL": "all stop the atoms farther apart"}}, {"energy_eV": 300, "distance_Å": {"r²SCAN": 0.3493, "LDA": 0.3483, "PBE0": 0.3492, "ωB97M-V": 0.3494, "Hartree–Fock": 0.3505, "MP2": 0.3495, "CCSD(T)": 0.3495, "ZBL": 0.3287, "Kr–C": 0.3469, "Molière": 0.3438}, "formulas'_errors_in_%_of_r²SCAN's_distance": {"ZBL": -5.9, "Kr–C": -0.7, "Molière": -1.6}, "of_the_methods_but_Hartree–Fock": {"spread_in_%_of_r²SCAN's_distance": 0.4, "against_ZBL": "all stop the atoms farther apart"}}, {"energy_eV": 1000, "distance_Å": {"r²SCAN": 0.1831, "LDA": 0.183, "PBE0": 0.1831, "ωB97M-V": 0.1831, "Hartree–Fock": 0.1832, "MP2": 0.183, "CCSD(T)": 0.183, "ZBL": 0.1796, "Kr–C": 0.1863, "Molière": 0.1818}, "formulas'_errors_in_%_of_r²SCAN's_distance": {"ZBL": -1.9, "Kr–C": 1.7, "Molière": -0.7}, "of_the_methods_but_Hartree–Fock": {"spread_in_%_of_r²SCAN's_distance": 0.1, "against_ZBL": "all stop the atoms farther apart"}}, {"energy_eV": 3000, "distance_Å": {"r²SCAN": 0.0928, "LDA": 0.0928, "PBE0": 0.0928, "ωB97M-V": 0.0928, "Hartree–Fock": 0.0928, "MP2": 0.0928, "CCSD(T)": 0.0928, "ZBL": 0.0914, "Kr–C": 0.0943, "Molière": 0.0912}, "formulas'_errors_in_%_of_r²SCAN's_distance": {"ZBL": -1.5, "Kr–C": 1.6, "Molière": -1.7}, "of_the_methods_but_Hartree–Fock": {"spread_in_%_of_r²SCAN's_distance": 0.0, "against_ZBL": "all stop the atoms farther apart"}}]}, "momentum_transfer_cross_section": {"about": "The classical scattering integral of 1 − cos θ over the impact area, at that energy in the centre-of-mass frame, by our own quadrature. A calculated curve counts only where it's positive, so the pair's attraction is left out. The nuclear stopping is the energy that the moving atom loses to one at rest, integrated over the impact area, and so is that area times half its loss in a head-on collision. It's for the elements' mean masses, and leaves out electronic stopping.", "values": [{"energy_eV": 100, "area_Å²": {"r²SCAN": 1.12, "LDA": 1.11, "PBE0": 1.12, "ωB97M-V": 1.12, "Hartree–Fock": 1.13, "MP2": 1.12, "CCSD(T)": 1.12, "ZBL": 1.12, "Kr–C": 1.3, "Molière": 1.45}, "formulas'_errors_in_%_of_r²SCAN's_area": {"ZBL": 0.2, "Kr–C": 16.2, "Molière": 29.5}, "nuclear_stopping": {"He on Cl": {"energy_in_the_laboratory_eV": 111, "eV_Å²": {"r²SCAN": 22.8, "ZBL": 22.8}}, "Cl on He": {"energy_in_the_laboratory_eV": 986, "eV_Å²": {"r²SCAN": 202.0, "ZBL": 202.0}}}}, {"energy_eV": 300, "area_Å²": {"r²SCAN": 0.536, "LDA": 0.533, "PBE0": 0.536, "ωB97M-V": 0.536, "Hartree–Fock": 0.539, "MP2": 0.536, "CCSD(T)": 0.536, "ZBL": 0.487, "Kr–C": 0.552, "Molière": 0.566}, "formulas'_errors_in_%_of_r²SCAN's_area": {"ZBL": -9.2, "Kr–C": 3.0, "Molière": 5.6}, "nuclear_stopping": {"He on Cl": {"energy_in_the_laboratory_eV": 334, "eV_Å²": {"r²SCAN": 32.6, "ZBL": 29.6}}, "Cl on He": {"energy_in_the_laboratory_eV": 2957, "eV_Å²": {"r²SCAN": 289.0, "ZBL": 263.0}}}}, {"energy_eV": 1000, "area_Å²": {"r²SCAN": 0.178, "LDA": 0.177, "PBE0": 0.178, "ωB97M-V": 0.178, "Hartree–Fock": 0.178, "MP2": 0.178, "CCSD(T)": 0.178, "ZBL": 0.163, "Kr–C": 0.179, "Molière": 0.173}, "formulas'_errors_in_%_of_r²SCAN's_area": {"ZBL": -8.0, "Kr–C": 0.6, "Molière": -2.5}, "nuclear_stopping": {"He on Cl": {"energy_in_the_laboratory_eV": 1113, "eV_Å²": {"r²SCAN": 36.1, "ZBL": 33.2}}, "Cl on He": {"energy_in_the_laboratory_eV": 9857, "eV_Å²": {"r²SCAN": 319.0, "ZBL": 294.0}}}}, {"energy_eV": 3000, "area_Å²": {"r²SCAN": 0.0514, "LDA": 0.0513, "PBE0": 0.0514, "ωB97M-V": 0.0514, "Hartree–Fock": 0.0514, "MP2": 0.0514, "CCSD(T)": 0.0514, "ZBL": 0.0492, "Kr–C": 0.0528, "Molière": 0.0501}, "formulas'_errors_in_%_of_r²SCAN's_area": {"ZBL": -4.3, "Kr–C": 2.7, "Molière": -2.6}, "nuclear_stopping": {"He on Cl": {"energy_in_the_laboratory_eV": 3339, "eV_Å²": {"r²SCAN": 31.3, "ZBL": 29.9}}, "Cl on He": {"energy_in_the_laboratory_eV": 29570, "eV_Å²": {"r²SCAN": 277.0, "ZBL": 265.0}}}}]}, "electronic_states": {"about": "In r²SCAN. The screening is the energy as a share of the bare nuclei's repulsion. The spin is the excess of electrons with one spin over those with the other, or 2S. Where S² is well over S(S + 1), the determinant mixes several spin states, and its spin needn't be the true ground state's. Other methods' spins are given where their lowest configuration's differs. A dipole is positive if the second atom's end is. The next configuration's energy is over the lowest's, and is given only where one that was run lies within 1 eV. It has to differ in its numbers of σ, π, δ or φ electrons, or of doubly filled orbitals.", "values": [{"distance_Å": 0.05, "screening": 0.716, "electrons": "11 σ, 8 π", "spin": 1, "S²": 0.75, "highest_filled_level_eV": -2.43, "dipole_D": 1.13, "starts_tried": 5}, {"distance_Å": 0.07, "screening": 0.642, "electrons": "11 σ, 8 π", "spin": 1, "S²": 0.75, "highest_filled_level_eV": -2.42, "dipole_D": 1.93, "starts_tried": 6}, {"distance_Å": 0.1, "screening": 0.548, "electrons": "11 σ, 8 π", "spin": 1, "S²": 0.75, "highest_filled_level_eV": -2.41, "dipole_D": 2.66, "starts_tried": 6}, {"distance_Å": 0.125, "screening": 0.483, "electrons": "11 σ, 8 π", "spin": 1, "S²": 0.75, "highest_filled_level_eV": -2.42, "dipole_D": 2.83, "starts_tried": 6}, {"distance_Å": 0.15, "screening": 0.43, "electrons": "11 σ, 8 π", "spin": 1, "S²": 0.75, "highest_filled_level_eV": -2.43, "dipole_D": 2.8, "starts_tried": 6}, {"distance_Å": 0.2, "screening": 0.351, "electrons": "11 σ, 8 π", "spin": 1, "S²": 0.75, "highest_filled_level_eV": -2.34, "dipole_D": 2.61, "starts_tried": 6}, {"distance_Å": 0.25, "screening": 0.296, "electrons": "11 σ, 8 π", "spin": 1, "S²": 0.75, "highest_filled_level_eV": -2.0, "dipole_D": 1.09, "starts_tried": 6}, {"distance_Å": 0.3, "screening": 0.252, "electrons": "11 σ, 8 π", "spin": 1, "S²": 0.75, "highest_filled_level_eV": -2.64, "dipole_D": 0.12, "starts_tried": 6}, {"distance_Å": 0.35, "screening": 0.214, "electrons": "11 σ, 8 π", "spin": 1, "S²": 0.75, "highest_filled_level_eV": -3.29, "dipole_D": 0.18, "starts_tried": 6}, {"distance_Å": 0.4, "screening": 0.179, "electrons": "11 σ, 8 π", "spin": 1, "S²": 0.75, "highest_filled_level_eV": -3.53, "dipole_D": 0.41, "starts_tried": 6}, {"distance_Å": 0.45, "screening": 0.148, "electrons": "11 σ, 8 π", "spin": 1, "S²": 0.75, "highest_filled_level_eV": -3.53, "dipole_D": 0.65, "starts_tried": 6}, {"distance_Å": 0.5, "screening": 0.122, "electrons": "11 σ, 8 π", "spin": 1, "S²": 0.75, "highest_filled_level_eV": -3.45, "dipole_D": 0.86, "starts_tried": 6}, {"distance_Å": 0.6, "screening": 0.083, "electrons": "11 σ, 8 π", "spin": 1, "S²": 0.75, "highest_filled_level_eV": -3.21, "dipole_D": 1.16, "starts_tried": 6}, {"distance_Å": 0.7, "screening": 0.0572, "electrons": "11 σ, 8 π", "spin": 1, "S²": 0.75, "highest_filled_level_eV": -2.97, "dipole_D": 1.2, "starts_tried": 6}, {"distance_Å": 0.8, "screening": 0.0412, "electrons": "11 σ, 8 π", "spin": 1, "S²": 0.75, "highest_filled_level_eV": -2.72, "dipole_D": 0.67, "starts_tried": 6}, {"distance_Å": 0.9, "screening": 0.0314, "electrons": "11 σ, 8 π", "spin": 1, "S²": 0.75, "highest_filled_level_eV": -2.23, "dipole_D": -1.47, "starts_tried": 6}, {"distance_Å": 1.0, "screening": 0.0244, "electrons": "11 σ, 8 π", "spin": 1, "S²": 0.75, "highest_filled_level_eV": -2.38, "dipole_D": -2.53, "starts_tried": 6}, {"distance_Å": 1.1, "screening": 0.019, "electrons": "11 σ, 8 π", "spin": 1, "S²": 0.75, "highest_filled_level_eV": -3.42, "dipole_D": -1.9, "starts_tried": 5}, {"distance_Å": 1.2, "screening": 0.0147, "electrons": "11 σ, 8 π", "spin": 1, "S²": 0.75, "highest_filled_level_eV": -4.56, "dipole_D": -1.59, "starts_tried": 5}, {"distance_Å": 1.3, "screening": 0.0113, "electrons": "11 σ, 8 π", "spin": 1, "S²": 0.75, "highest_filled_level_eV": -5.66, "dipole_D": -1.38, "starts_tried": 5}, {"distance_Å": 1.4, "screening": 0.00864, "electrons": "11 σ, 8 π", "spin": 1, "S²": 0.76, "highest_filled_level_eV": -6.65, "dipole_D": -1.19, "starts_tried": 5}, {"distance_Å": 1.5, "screening": 0.00652, "electrons": "11 σ, 8 π", "spin": 1, "S²": 0.76, "highest_filled_level_eV": -7.5, "dipole_D": -1.02, "starts_tried": 6}, {"distance_Å": 1.6, "screening": 0.00488, "electrons": "11 σ, 8 π", "spin": 1, "S²": 0.76, "highest_filled_level_eV": -8.19, "dipole_D": -0.86, "starts_tried": 6}, {"distance_Å": 1.8, "screening": 0.00266, "electrons": "11 σ, 8 π", "spin": 1, "S²": 0.76, "highest_filled_level_eV": -8.25, "dipole_D": -0.58, "starts_tried": 6}, {"distance_Å": 2.0, "screening": 0.00139, "electrons": "11 σ, 8 π", "spin": 1, "S²": 0.76, "highest_filled_level_eV": -8.31, "dipole_D": -0.37, "next_configuration_eV": 0.56, "starts_tried": 6}, {"distance_Å": 2.2, "screening": 0.000693, "electrons": "11 σ, 8 π", "spin": 1, "S²": 0.76, "highest_filled_level_eV": -8.35, "dipole_D": -0.23, "next_configuration_eV": 0.29, "starts_tried": 6}, {"distance_Å": 2.4, "screening": 0.000329, "electrons": "11 σ, 8 π", "spin": 1, "S²": 0.76, "highest_filled_level_eV": -8.39, "dipole_D": -0.14, "next_configuration_eV": 0.15, "starts_tried": 6}, {"distance_Å": 2.6, "screening": 0.000148, "electrons": "11 σ, 8 π", "spin": 1, "S²": 0.76, "highest_filled_level_eV": -8.41, "dipole_D": -0.09, "next_configuration_eV": 0.08, "starts_tried": 6}]}, "convergence_with_the_basis": [{"distance_Å": 0.1, "r²SCAN_eV": {"double_zeta": 2685.5, "triple_zeta": 2682.8, "quadruple_zeta": 2682.3}, "triple_over_quadruple_in_%": 0.0}, {"distance_Å": 0.35, "r²SCAN_eV": {"double_zeta": 299.6, "triple_zeta": 298.7, "quadruple_zeta": 298.5}, "triple_over_quadruple_in_%": 0.1}, {"distance_Å": 0.8, "r²SCAN_eV": {"double_zeta": 25.54, "triple_zeta": 25.21, "quadruple_zeta": 25.18}, "triple_over_quadruple_in_%": 0.1}, {"distance_Å": 1.4, "r²SCAN_eV": {"double_zeta": 3.046, "triple_zeta": 3.02, "quadruple_zeta": 3.018}, "triple_over_quadruple_in_%": 0.1}], "against_VASP": {"about": "How close VASP's PAW files can come. These are other runs than those above: r²SCAN without spin and with Fermi smearing of 0.3 eV, for the pair and its atoms, so that both codes treat spin and occupations alike. The values are free energies. VASP had its PBE-made files, a cubic box of 11 Å and the stated cutoff. Its error is against PySCF with all electrons, and includes those of its frozen cores, its overlapping spheres, its cutoff and its box, and that of PySCF's basis. The box's reached 3.5% in tests with Cs, at 3 eV. VASP's error is given as a percentage only where the all-electron repulsion is over 3 eV. A null is a run that didn't converge or finish, as VASP's may not where its spheres overlap far.", "values": [{"distance_Å": 0.4, "all_electrons_eV": 219.1, "VASP_eV": {"He and Cl at 400 eV": 190.5, "He_GW and Cl_h at 900 eV": 178.0}, "error_in_%": {"He and Cl at 400 eV": -13.0, "He_GW and Cl_h at 900 eV": -18.7}}, {"distance_Å": 0.45, "all_electrons_eV": 161.6, "VASP_eV": {"He and Cl at 400 eV": 142.8, "He_GW and Cl_h at 900 eV": 132.1}, "error_in_%": {"He and Cl at 400 eV": -11.6, "He_GW and Cl_h at 900 eV": -18.2}}, {"distance_Å": 0.5, "all_electrons_eV": 120.0, "VASP_eV": {"He and Cl at 400 eV": 107.1, "He_GW and Cl_h at 900 eV": 98.78}, "error_in_%": {"He and Cl at 400 eV": -10.7, "He_GW and Cl_h at 900 eV": -17.7}}, {"distance_Å": 0.6, "all_electrons_eV": 67.89, "VASP_eV": {"He and Cl at 400 eV": 60.51, "He_GW and Cl_h at 900 eV": 57.12}, "error_in_%": {"He and Cl at 400 eV": -10.9, "He_GW and Cl_h at 900 eV": -15.9}}, {"distance_Å": 0.7, "all_electrons_eV": 40.21, "VASP_eV": {"He and Cl at 400 eV": 35.3, "He_GW and Cl_h at 900 eV": 35.22}, "error_in_%": {"He and Cl at 400 eV": -12.2, "He_GW and Cl_h at 900 eV": -12.4}}, {"distance_Å": 0.8, "all_electrons_eV": 25.37, "VASP_eV": {"He and Cl at 400 eV": 22.35, "He_GW and Cl_h at 900 eV": 23.45}, "error_in_%": {"He and Cl at 400 eV": -11.9, "He_GW and Cl_h at 900 eV": -7.6}}, {"distance_Å": 0.9, "all_electrons_eV": 17.25, "VASP_eV": {"He and Cl at 400 eV": 15.73, "He_GW and Cl_h at 900 eV": 16.66}, "error_in_%": {"He and Cl at 400 eV": -8.8, "He_GW and Cl_h at 900 eV": -3.4}}, {"distance_Å": 1.0, "all_electrons_eV": 12.25, "VASP_eV": {"He and Cl at 400 eV": 11.65, "He_GW and Cl_h at 900 eV": 12.1}, "error_in_%": {"He and Cl at 400 eV": -4.9, "He_GW and Cl_h at 900 eV": -1.2}}, {"distance_Å": 1.1, "all_electrons_eV": 8.786, "VASP_eV": {"He and Cl at 400 eV": 8.593, "He_GW and Cl_h at 900 eV": 8.746}, "error_in_%": {"He and Cl at 400 eV": -2.2, "He_GW and Cl_h at 900 eV": -0.4}}, {"distance_Å": 1.2, "all_electrons_eV": 6.37, "VASP_eV": {"He and Cl at 400 eV": 6.287, "He_GW and Cl_h at 900 eV": 6.348}, "error_in_%": {"He and Cl at 400 eV": -1.3, "He_GW and Cl_h at 900 eV": -0.4}}, {"distance_Å": 1.3, "all_electrons_eV": 4.656, "VASP_eV": {"He and Cl at 400 eV": 4.598, "He_GW and Cl_h at 900 eV": 4.642}, "error_in_%": {"He and Cl at 400 eV": -1.2, "He_GW and Cl_h at 900 eV": -0.3}}, {"distance_Å": 1.4, "all_electrons_eV": 3.436, "VASP_eV": {"He and Cl at 400 eV": 3.39, "He_GW and Cl_h at 900 eV": 3.426}, "error_in_%": {"He and Cl at 400 eV": -1.3, "He_GW and Cl_h at 900 eV": -0.3}}, {"distance_Å": 1.5, "all_electrons_eV": 2.57, "VASP_eV": {"He and Cl at 400 eV": 2.536, "He_GW and Cl_h at 900 eV": 2.561}}]}, "run_times": ["a free atom's levels in PySCF, in r²SCAN and then Hartree–Fock, to choose its frozen core, 2 runs (1 atoms): 2 s each on 16 vCPUs (AMD EPYC).", "all-electron runs of a free atom in PySCF: a search of its configurations in r²SCAN, and then LDA, PBE0, ωB97M-V, Hartree–Fock, MP2 and CCSD(T), 2 runs (1 atoms): 6 to 9 s each on 16 vCPUs (AMD EPYC).", "all-electron runs of the pair at each distance in PySCF: a search of its configurations in r²SCAN, and then LDA, PBE0, ωB97M-V, Hartree–Fock, MP2 and CCSD(T) (2 atoms): 208 s on 16 vCPUs (AMD EPYC).", "a search of the pair's configurations, in all-electron Hartree–Fock in PySCF (2 atoms): 17 s on 16 vCPUs (AMD EPYC).", "all-electron r²SCAN single points without spin in PySCF, of the pair and its atoms (2 atoms): 18 s on 16 vCPUs (AMD EPYC)."]}